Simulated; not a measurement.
{"formula": "C15H14N4O", "space_group": "P2_1", "property": "relaxed structure and formation energy", "method": {"name": "r²SCAN+rVV10", "program": "dft", "known_error": "On molecular and organic crystals with hydrogen in our tests, none with a Hubbard U, it put 14 formation energies 0.1 eV per atom below their measured enthalpies, and made volumes 5% too small, on average. Its competing phases and elements may have used any of our builds. Put on one zero, their energies agreed within 0.13 meV per atom in nine of ten, but about one magnetic run in fifty ended in another state."}, "notes": ["The hull is built from a list of measured and predicted phases of these elements, in the same method. Most of those were relaxed by a learned potential and then loosely by DFT, which in a few left the potential's cell as it was.", "The formation energy leaves out zero-point energy, which matters with so much hydrogen.", "The cohesive energy is relative to free atoms, and not to free molecules.", "An organic compound can lie far above the hull and still keep, since its bonds change only over high barriers.", "The groups are judged by their atoms' distances, and leave out bonds to metals.", "A label such as C1 counts that element's sites, in the structure's order.", "The formation energy is relative to graphite, H₂ molecules, O₂ molecules and N₂ molecules.", "Our list of phases has no other structure of this formula, so none was compared.", "In a crystal of molecules, the gap in r²SCAN+rVV10 was typically 35 to 45% narrower than by G₀W₀ in our tests."], "caution": "Some of these results are doubtful; see the notes after them.", "values": {"formation_energy_eV_per_atom": 0.003, "energy_above_hull_meV_per_atom": 270, "cohesive_energy_eV_per_atom": 5.01, "band_gap_eV": 2.64, "gap_is_direct": false, "least_direct_gap_eV": 2.69, "density_g_per_cm3": 1.35, "volume_Å3_per_atom": 9.63, "magnetic_order": "none", "covalent_groups_of_non_metals_per_formula_unit": {"C15H14N4O": 1}, "dimensions_of_bonding": 0, "is_polar": true, "nearest_neighbours_Å": {"C–H": 1.08, "C–N": 1.31, "C–C": 1.34, "C–O": 1.36, "N–N": 1.36}, "neighbours": {"C1": "3 H (2 at 1.09 and 1 at 1.10 Å) and 1 O at 1.43 Å", "C2, C3, C4, C7, C8 and C12": "1 H at 1.08 to 1.09 Å and 2 C at 1.34 to 1.45 Å (C–C–C 105 to 129°)", "C5": "1 O at 1.36 Å and 2 C at 1.40 Å", "C6": "3 C (1 at 1.40, 1 at 1.41 and 1 at 1.45 Å)", "C9, C11, C13 and C15": "1 H at 1.08 Å, 1 C at 1.37 to 1.41 Å and 1 N at 1.33 to 1.38 Å (C–C–N 105 to 112°)", "C10": "1 C at 1.34 Å and 2 N at 1.41 Å", "C14": "1 H at 1.08 Å and 2 N at 1.31 and 1.37 Å (N–C–N 111°)", "H1, H2, H3, H4, H5, H6, H7, H8, H9, H10, H11, H12, H13 and H14": "1 C at 1.08 to 1.10 Å", "O": "2 C at 1.36 and 1.43 Å (117° apart)", "N1": "1 C at 1.33 Å and 1 N at 1.36 Å (C–N–N 104°)", "N2": "2 C at 1.31 and 1.38 Å (106° apart)", "N3": "1 N at 1.36 Å and 2 C at 1.37 and 1.41 Å", "N4": "3 C (1 at 1.37, 1 at 1.38 and 1 at 1.41 Å)"}, "lowest_mixture_of_other_formulas": [{"formula": "C", "share_of_atoms": 0.441}, {"formula": "NH3", "space_group": "P2_13", "share_of_atoms": 0.353, "formation_energy_eV_per_atom": -0.365, "structure_is_from": "the Materials Project"}, {"formula": "NH3·H2O", "space_group": "Pbca", "share_of_atoms": 0.206, "formation_energy_eV_per_atom": -0.675}], "energy_above_that_mixture_meV_per_atom": 270}, "structure": {"cell": {"a": 8.621, "b": 9.027, "c": 8.956, "beta": 110.04}, "sites": [["C", "2a", -0.0517, -0.0017, 0.6194], ["C", "2a", 0.0949, 0.5, 0.9902], ["C", "2a", 0.0047, 0.4636, 0.8349], ["C", "2a", 0.1223, 0.9009, -0.0738], ["C", "2a", 0.0312, 0.4698, 0.1111], ["C", "2a", 0.1497, 0.8925, 0.2063], ["C", "2a", 0.2098, 0.8631, 0.0822], ["C", "2a", 0.2329, 0.8548, 0.372], ["C", "2a", 0.3244, 0.2578, 0.7527], ["C", "2a", 0.3784, 0.7862, 0.4402], ["C", "2a", 0.4028, 0.3426, 0.6739], ["C", "2a", 0.3959, 0.1936, 0.1565], ["C", "2a", 0.3997, 0.2208, 0.3085], ["C", "2a", 0.5073, 0.6114, 0.3024], ["C", "2a", 0.4383, 0.702, 0.8342], ["H", "2a", -0.1336, 0.0567, 0.5162], ["H", "2a", 0.1763, 0.8793, 0.8357], ["H", "2a", 0.3295, 0.8129, 0.1064], ["H", "2a", 0.0541, 0.4912, 0.7418], ["H", "2a", -0.0418, 0.8815, 0.5905], ["H", "2a", -0.0711, 0.5484, 0.3427], ["H", "2a", 0.2142, 0.5532, 0.0206], ["H", "2a", 0.1677, 0.8815, 0.453], ["H", "2a", 0.2312, 0.2919, 0.8009], ["H", "2a", 0.2893, 0.1673, 0.0547], ["H", "2a", 0.3963, 0.4581, 0.6424], ["H", "2a", 0.3031, 0.2264, 0.359], ["H", "2a", 0.4325, 0.5182, 0.3114], ["H", "2a", 0.3885, 0.6836, -0.0722], ["O", "2a", 0.1244, 0.5124, 0.26], ["N", "2a", 0.3373, 0.7327, 0.6878], ["N", "2a", 0.3814, 0.1143, 0.7672], ["N", "2a", 0.4384, 0.7442, 0.6012], ["N", "2a", 0.4889, 0.7479, 0.3611]], "relaxed_in": "r²SCAN+rVV10", "before_relaxation": {"source": "a measured one from the Crystallography Open Database", "space_group": "P2_1", "cell": {"a": 7.345, "b": 10.304, "c": 9.276, "beta": 101.42}, "sites": [["C", "2a", 0.0213, 0, 0.3585], ["C", "2a", 0.034, 0.4771, 0.9037], ["C", "2a", 0.0605, 0.5441, 0.7741], ["C", "2a", 0.0728, 0.8665, 0.1127], ["C", "2a", 0.1018, 0.4584, 0.1626], ["C", "2a", 0.1304, 0.8869, 0.3804], ["C", "2a", 0.1549, 0.8225, 0.2509], ["C", "2a", 0.2109, 0.8446, 0.5277], ["C", "2a", 0.3192, 0.2385, 0.6702], ["C", "2a", 0.3662, 0.779, 0.5745], ["C", "2a", 0.3896, 0.3106, 0.5734], ["C", "2a", 0.4095, 0.162, 0.0761], ["C", "2a", 0.4342, 0.1556, 0.2238], ["C", "2a", 0.4702, 0.618, 0.4168], ["C", "2a", 0.4742, 0.7601, 0.9536], ["H", "2a", 0.0051, 0.0467, 0.4408], ["H", "2a", 0.0265, 0.9381, 0.841], ["H", "2a", 0.0899, 0.8209, 0.0299], ["H", "2a", 0.1343, 0.6181, 0.7821], ["H", "2a", 0.1443, 0.8665, 0.5997], ["H", "2a", 0.1474, 0.5115, 0.2471], ["H", "2a", 0.1726, 0.3796, 0.1692], ["H", "2a", 0.2285, 0.7484, 0.2591], ["H", "2a", 0.2313, 0.2629, 0.7247], ["H", "2a", 0.3305, 0.111, 0.0081], ["H", "2a", 0.3576, 0.3959, 0.5467], ["H", "2a", 0.3761, 0.0989, 0.2783], ["H", "2a", 0.3918, 0.5509, 0.4326], ["H", "2a", 0.4633, 0.7853, 0.0478], ["O", "2a", 0.1199, 0.5275, 0.0314], ["N", "2a", 0.3796, 0.814, 0.8303], ["N", "2a", 0.4085, 0.1186, 0.6704], ["N", "2a", 0.4405, 0.7474, 0.7231], ["N", "2a", 0.4861, 0.7376, 0.4778]]}}, "measured": ["The calculation began from the structure of COD 4029278 (Xiong et al., The Journal of organic chemistry, 2014, doi:10.1021/jo5005845)."], "notes_on_the_results": {"notes": ["DFT reaches this structure both by itself and after a learned potential has taken the relaxation's first steps. No distortion of lower symmetry was looked for, except any that an order of spins or orbitals brings, so the crystal may be unstable against one.", "The crystal's relaxation moved far from the starting structure.", "Its cell's a ends 17% longer than in the measured structure from which it began, which is beyond the usual error.", "The strongest bonds, judged by their lengths, form separate C₁₅H₁₄ON₄ groups, and the shortest contact between those is H–H at 2.18 Å. Between atoms other than H it is C–O at 3.28 Å.", "No moments survive from a start with parallel spins.", "The band gap is indirect, from Γ to the zone-boundary point k = (0.5, 0, 0). The least direct gap lies at Γ. Here k is in the reciprocal axes of the conventional cell."]}, "run_times": {"relaxation_and_ground_state": ["The learned potential PET-MAD, first guess at the structure, which DFT may not use (68 atoms): 1.9 min on 4 vCPUs (AMD EPYC).", "r²SCAN+rVV10 single point, 2 runs (68 atoms, 16 k-points, spin-polarised): 12 to 39 s each on 16 vCPUs.", "r²SCAN+rVV10 relaxation, 5 runs (68 atoms): from 8 s (12 k-points, 2 steps) to 77 s (12 k-points, 29 steps) on 16 vCPUs (AMD EPYC), summing to 3.4 min.", "r²SCAN+rVV10 single point with band energies, 2 runs (68 atoms, 16 k-points): 18 s (bands at 20 k-points) and 41 s (bands at 69 k-points) on 16 vCPUs (AMD EPYC).", "Together these used 92 vCPU-minutes."]}}